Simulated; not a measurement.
{"formula": "K6Yb3P5S20", "space_group": "C2/c", "property": "a calculation that gave no result", "of": "relaxed structure and ground state", "method": {"name": "SCAN", "program": "VASP 6.6.1", "in_general": "The crystal is relaxed with density functional theory in VASP, a plane-wave PAW code, using SCAN, a meta-GGA functional, with spin. DFT starts from a learned potential's guess (PET-MAD or PET-OMat) where that lies near the starting structure, and from the starting structure too where the guess goes far. A few collinear magnetic orders are tried wherever a moment survives, and the relaxation keeps the starting symmetry unless such an order lowers it. All this is at 0 K, for perfectly ordered crystals, without zero-point energy, spin–orbit coupling, a Hubbard U or long-range dispersion forces. VASP gives the energies, forces and stresses, and our own optimiser moves the atoms and the cell, with the stress corrected for the finite cutoff."}, "notes": ["Its times may leave out other runs that it had begun."], "structure": {"relaxed_in": null, "starting_structure": "a measured one from the Crystallography Open Database", "before_relaxation": {"space_group": "C2/c", "cell": {"a": 27.12, "b": 12.551, "c": 25.193, "beta": 118.94}, "sites": [["K", "8f", 0.0308, 0.1786, 0.0217], ["K", "8f", 0.0686, 0.2107, 0.2303], ["K", "8f", 0.0722, 0.2054, 0.732], ["K", "8f", 0.1682, 0.3326, 0.577], ["K", "8f", 0.1779, 0.4018, 0.3624], ["K", "8f", 0.2178, 0.2899, 0.0736], ["Yb", "8f", 0.0141, 0.4903, 0.8775], ["Yb", "8f", 0.125, 0.0062, 0.4374], ["Yb", "8f", 0.2327, 0.0302, 0.2434], ["P", "8f", 0.0674, 0.2624, 0.4078], ["P", "8f", 0.0831, 0.2621, 0.9056], ["P", "8f", 0.1267, 0.4623, 0.69], ["P", "8f", 0.1697, 0.0006, 0.5947], ["P", "8f", 0.1773, 0.0278, 0.3362], ["S", "8f", 0.021, 0.1267, 0.3848], ["S", "8f", 0.0341, 0.1338, 0.8969], ["S", "8f", 0.0454, 0.356, 0.4604], ["S", "8f", 0.0503, 0.3509, 0.332], ["S", "8f", 0.0505, 0.3483, 0.8263], ["S", "8f", 0.0679, 0.3733, 0.6204], ["S", "8f", 0.0821, 0.4445, 0.2177], ["S", "8f", 0.0863, 0.3658, 0.9706], ["S", "8f", 0.0935, 0.0479, 0.5278], ["S", "8f", 0.0951, 0.0302, 0.3158], ["S", "8f", 0.1503, 0.2248, 0.4515], ["S", "8f", 0.1599, 0.2024, 0.9277], ["S", "8f", 0.163, 0.1311, 0.1393], ["S", "8f", 0.1736, 0.4496, 0.1634], ["S", "8f", 0.1819, 0.3695, 0.7601], ["S", "8f", 0.1911, 0.1003, 0.7954], ["S", "8f", 0.1958, 0.1628, 0.3013], ["S", "8f", 0.2087, 0.1166, 0.6585], ["S", "8f", 0.2154, 0.0325, 0.0523], ["S", "8f", 0.2264, 0.0249, 0.4279]]}}, "notes_on_the_results": {"notes": ["It was stopped before it finished."]}, "run_times": {"this_calculation": ["The learned potential PET-MAD, first guess at the structure, which DFT may not use (136 atoms): 44 s on 4 vCPUs (AMD EPYC).", "VASP, SCAN single point, unfinished, 2 runs (136 atoms, 3 k-points, spin-polarised, light settings): 6.0 h each on 16 vCPUs (AMD EPYC).", "Together these used 192 vCPU-hours."]}}